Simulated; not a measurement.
{"formula": "V2O3F", "space_group": "C2", "property": "orbital make-up of the electronic states", "method": {"name": "r²SCAN+U (U = 1 eV on V), with Löwdin's projections of the states", "program": "our DFT code", "known_error": "In our tests on eleven compounds of Cr to Ni, VASP's U, which acts on other orbitals than our DFT code's, gave the d states 1 to 9 points more of the valence edge, in one made the lowest empty state another band's, and moved the d states' centre up by up to 0.4 eV and the anion's p down by up to 0.6 in the five where those were compared, while another choice of orbitals often changes a share by 10 to 60% of itself."}, "notes": ["Our DFT code projects the states on free atoms' orbitals, made orthogonal by Löwdin's method, and our own script averages over energy, so counts and shares are approximate.", "A shell's centre is the mean energy of the middle 80% of its filled states, over all its element's atoms, and its marks are the means around their 10% and 90% points. Its count includes its share of the bonds, so a formally empty shell has one too.", "What a shell has below the lowest energy that is counted, as in the 2s bands of N, O and F, is left out, so its count can be short.", "Energies are from the valence-band top, and states are counted down to −12 eV. A shell may have gaps between its marks, so its centre is a mean and needn't be a level. Weight in a distant band can pull a mark far out, and the centre too.", "The U lowers the filled states of the shell that it acts on and raises the empty ones, so these figures depend on its size.", "The shares of the highest filled and the lowest empty state are means over any states that are degenerate with them. Those within 0.3 eV can differ, since a flatter band nearby can outweigh that state.", "The rest of the states lies in shells that aren't named, such as most elements' outer s, or in no orbital, as between the atoms. Most metals' empty p shells aren't projected on, so their neighbours' counts and shares take in part of that weight.", "The remaining notes are on the crystal's structure and ground state.", "In our tests on oxides, the gap in r²SCAN with a U missed measured ones by 0.5 eV on average, and was about as often too wide as too narrow.", "r²SCAN+U can choose the wrong magnetic order, or give one to a crystal that really has none."], "caution": "The crystal's structure or ground state is in some doubt; see the notes after the results.", "values": {"filled_shells": {"V 3d": {"electrons_per_atom": 3.0, "centre_eV": -3.01, "lower_mark_eV": -6.4, "upper_mark_eV": -0.2}, "O 2p": {"electrons_per_atom": 4.9, "centre_eV": -4.2, "lower_mark_eV": -6.2, "upper_mark_eV": -2.4}, "F 2p": {"electrons_per_atom": 5.6, "centre_eV": -5.97, "lower_mark_eV": -7.1, "upper_mark_eV": -4.1}}, "shares_within_0.3_eV_of_the_valence_band_top_percent": {"V 3d": 82, "O 2p": 14, "F 2p": 3, "the rest": 2}, "shares_within_0.3_eV_of_the_conduction_band_bottom_percent": {"V 3d": 88, "O 2p": 10, "F 2p": 1, "the rest": 2}, "shares_of_the_highest_filled_state_percent": {"V 3d": 74, "O 2p": 20, "F 2p": 4, "the rest": 2}, "shares_of_the_lowest_empty_state_percent": {"V 3d": 90, "O 2p": 8, "the rest": 2}, "other_spins_edge_below_the_valence_band_top_eV": 1.81, "other_spins_edge_above_the_conduction_band_bottom_eV": 1.17, "top_and_bottom_have_opposite_spins": false}, "structure": {"cell": {"a": 8.655, "b": 6.742, "c": 6.953, "beta": 111.36}, "sites": [["V", "2a", 0, 0, 0], ["V", "2b", 0, 0.9524, 0.5], ["V", "4c", 0.1664, 0.4084, 0.6672], ["V", "4c", 0.1668, 0.4555, 0.1667], ["O", "2a", 0, 0.2595, 0], ["O", "4c", 0.0648, 0.4544, 0.371], ["O", "4c", 0.1017, 0.949, 0.295], ["O", "4c", 0.1642, 0.1484, 0.6661], ["O", "4c", 0.2309, 0.9543, 0.0376], ["F", "2a", 0, 0.6561, 0], ["F", "4c", 0.1685, 0.7511, 0.6662]], "relaxed_in": "r²SCAN+U (U = 1 eV on V)", "starting_structure": "a calculated one from the Materials Project"}, "ground_state": {"method": "r²SCAN+U", "program": "our DFT code", "energy_above_hull_meV_per_atom": 2, "magnetic_order": "ferromagnetic"}, "notes_on_the_results": {"notes": ["The remaining notes are on the crystal's structure and ground state.", "The electrons with a U may settle in several states, and this is the lowest that a search found in this cell."]}, "run_times": {"this_property": ["Our DFT code, r²SCAN+U single point with density of states (18 atoms, 180 k-points, 1,089-point k-mesh for the density of states, spin-polarised): 2.9 min on 16 vCPUs (Intel Xeon)."]}}